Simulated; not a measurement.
{"formula": "Cr4Mn2Zn3N3", "space_group": "C2/c", "property": "Bader charges", "method": {"name": "r²SCAN, with Bader's analysis of the density", "program": "our DFT code", "known_error": "In our tests on over 100 crystals, our DFT code's and VASP's mean charges of an element differed by 0.01 e in the median, and by about 0.3 e at most, in perchlorates, where our DFT code's match a calculation with all the electrons."}, "notes": ["A Bader charge is not an oxidation state: in a salt it's usually smaller, and in an alloy it also counts how the atoms share the space.", "Our own script averages the atoms' charges, and gives any maximum of the density on a bond between two like atoms of a non-metal or metalloid to those atoms.", "Electrons between the atoms, as in an electride, count as an atom's unless the density has a maximum there.", "The remaining notes are on the crystal's structure and ground state.", "r²SCAN can give a metal moments that are too large, or that the real one lacks, and can choose the wrong order."], "structure": {"cell": {"a": 8.528, "b": 4.964, "c": 13.469, "beta": 102.2}, "sites": [["Cr", "8f", 0.1109, 0.0843, 0.0841], ["Cr", "8f", 0.223, 0.0831, 0.4159], ["Mn", "8f", 0.0513, 0.4175, 0.9067], ["Zn", "4e", 0, 0.9258, 0.25], ["Zn", "8f", 0.1704, 0.4125, 0.2506], ["N", "4c", 0.25, 0.25, 0], ["N", "8f", 0.0832, 0.2501, 0.5001]], "relaxed_in": "r²SCAN", "starting_structure": "a calculated one from the Open Quantum Materials Database"}, "values": {"mean_charges_e": {"Cr": 1.03, "Mn": 0.84, "Zn": -0.35, "N": -1.58}, "mean_basin_volumes_Å3": {"Cr": 10.3, "Mn": 10.9, "Zn": 16.0, "N": 9.5}}, "ground_state": {"method": "r²SCAN", "program": "our DFT code", "energy_above_hull_meV_per_atom": 67, "magnetic_order": "antiferromagnetic"}, "run_times": {"this_property": ["Our DFT code, r²SCAN single point with Bader charges (24 atoms, 363 k-points, spin-polarised): 2.2 min on 16 vCPUs (AMD EPYC)."]}}